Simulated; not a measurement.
{"formula": "Pr3Ni4Ge4", "space_group": "Immm", "property": "Bader charges", "method": {"name": "r²SCAN, with Bader's analysis of the density", "program": "our DFT code", "known_error": "In our tests on ten compounds of lanthanides with 4f in the core, our DFT code's charge on the lanthanide was 0.03 to 0.08 e higher than VASP's, and no other element's differed by more."}, "notes": ["Sites are numbered by element in the order of the structure's list, and are given only where an element's atoms differ by 0.05 e or more.", "A Bader charge is not an oxidation state: in a salt it's usually smaller, and in an alloy it also counts how the atoms share the space.", "Our own script averages the atoms' charges, and gives any maximum of the density on a bond between two like atoms of a non-metal or metalloid to those atoms.", "Electrons between the atoms, as in an electride, count as an atom's unless the density has a maximum there.", "The remaining notes are on the crystal's structure and ground state.", "Pr is calculated as trivalent, with its 4f electrons held in the core, so their moment and levels are left out. Its PAW file is pslibrary's, regenerated with an added f projector that was set by agreement with VASP."], "values": {"mean_charges_e": {"Pr": 1.54, "Ni": -0.6, "Ge": -0.56}, "charges_of_unlike_sites_e": {"Ni1": -0.68, "Ni2": -0.52, "Ge1": -0.23, "Ge2": -0.88}, "mean_basin_volumes_Å3": {"Pr": 20.4, "Ni": 16.6, "Ge": 19.9}}, "structure": {"cell": {"a": 4.124, "b": 4.183, "c": 23.999}, "sites": [["Pr", "2a", 0, 0, 0], ["Pr", "4j", 0.5, 0, 0.1485], ["Ni", "4i", 0, 0, 0.4504], ["Ni", "4j", 0.5, 0, 0.2996], ["Ge", "4i", 0, 0, 0.25], ["Ge", "4j", 0.5, 0, 0.4002]], "relaxed_in": "r²SCAN", "starting_structure": "a calculated one from the Materials Project"}, "ground_state": {"method": "r²SCAN", "program": "our DFT code", "energy_above_hull_meV_per_atom": 67, "magnetic_order_without_4f_moments": "none"}, "notes_on_the_results": {"notes": ["The remaining notes are on the crystal's structure and ground state.", "The crystal lies 67 meV per atom above another structure of this formula, one from the Materials Project in space group Immm too but with its atoms arranged differently."]}, "run_times": {"this_property": ["Our DFT code, r²SCAN single point with Bader charges (11 atoms, 384 k-points): 73 s on 4 vCPUs (AMD EPYC)."]}}